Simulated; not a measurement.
{"formula": "Pt2Si3", "space_group": "P6_3/mmc", "property": "core-level binding energy in X-ray photoemission", "of": {"line": "Pt 4f7/2"}, "method": {"name": "HSE06 without the valence electrons' spin–orbit coupling, with a core electron lifted to the Fermi level on one atom in a supercell of 90 atoms, and the valence electrons relaxed (ΔSCF)", "program": "dft", "known_error": "In our tests without moments, this calculation in HSE06 put 15 measured lines of elements past Ti too low by 0.4 to 2.8 eV, so only differences between one element's crystals should be set against measurements."}, "notes": ["The energies are the calculation's own, with no measured line to set their scale. In the supercell, the DFT code's search for a lower state of the electrons was off. Satellites, vibrations and surfaces are left out."], "values": {"binding_energy_from_the_fermi_level_eV": 71.95, "counted_from": "the Fermi level"}, "structure": {"cell": {"a": 3.91, "c": 12.011}, "sites": [["Pt", "4f", "1/3", "2/3", 0.1369], ["Si", "2b", 0, 0, 0.25], ["Si", "4f", "1/3", "2/3", 0.5648]], "relaxed_in": "r²SCAN", "starting_structure": "a calculated one from the Materials Project"}, "ground_state": {"method": "r²SCAN", "program": "dft", "energy_above_hull_meV_per_atom": 17, "magnetic_order": "none"}, "notes_on_the_results": {"notes": ["The same calculation in plain r²SCAN gives 73.05 eV. Part of that difference is the core's own, and alike in all of the element's crystals.", "The energies include +0.05 eV, by which a finer search of the k-points moves their zero in the ground state's own functional."]}, "run_times": {"this_property": ["HSE06 single point (10 atoms, 243 k-points): 48 s on 16 vCPUs (AMD EPYC).", "HSE06 ΔSCF core-level binding energy from a ground state and a spin-polarised core-hole run (90 atoms, 3×3×3 k-mesh): 1.8 h on 32 vCPUs (Intel Xeon).", "r²SCAN single point (10 atoms, 243 k-points): 7 s on 4 vCPUs (AMD EPYC).", "r²SCAN ΔSCF core-level binding energy from a ground state and a spin-polarised core-hole run (90 atoms, 3×3×3 k-mesh): 5.8 min on 16 vCPUs (AMD EPYC).", "Together these used 58 vCPU-hours."]}}